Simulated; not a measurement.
{"formula": "C4H5IN4O2", "space_group": "P-1", "property": "effective masses", "method": {"name": "r²SCAN+rVV10 without spin–orbit coupling or phonons, as the bare bands' conductivity masses, averaged over each edge's carriers at 300 K", "program": "The DFT code and BoltzTraP2 26.3.1"}, "notes": ["A carrier's mass is the harmonic mean over directions.", "The distance to the next band is the least at one k-point, among the states within 0.1 eV of the edge.", "A density-of-states mass gives the effective density of states at 300 K, and can lie under the conductivity mass where a band isn't parabolic.", "Spin–orbit coupling on its heavy atoms can change the masses markedly.", "Coordinates of k are in the reciprocal axes of the conventional cell.", "The remaining notes are on the crystal's structure and ground state.", "In a crystal of molecules, the gap in r²SCAN+rVV10 was typically 35 to 45% narrower than by G₀W₀ in our tests.", "With spin–orbit coupling a gap in r²SCAN+rVV10 is usually too narrow, so it needn't be nearer the real one than the gap without."], "structure": {"cell": {"a": 6.712, "b": 7.171, "c": 8.479, "alpha": 76.99, "beta": 67.36, "gamma": 82.27}, "sites": [["C", "2i", 0.0425, 0.2854, 0.4292], ["C", "2i", 0.2342, 0.2159, 0.4842], ["C", "2i", 0.336, 0.8953, 0.8974], ["C", "2i", 0.4353, 0.7566, 0.7963], ["H", "2i", -0.0083, 0.1704, 0.3907], ["H", "2i", 0.0921, 0.6711, 0.461], ["H", "2i", 0.0826, 0.4064, 0.3202], ["H", "2i", 0.1938, 0.0964, 0.5941], ["H", "2i", 0.2939, 0.3286, 0.5191], ["O", "2i", 0.0934, 0.7193, 0.1331], ["O", "2i", 0.1058, 0.0224, 0.1283], ["N", "2i", 0.1672, 0.8776, 0.0637], ["N", "2i", 0.4126, 0.145, 0.3426], ["N", "2i", 0.4195, 0.9599, 0.3291], ["N", "2i", 0.4272, 0.0643, 0.8163], ["I", "2i", 0.3871, 0.4718, 0.8218]], "relaxed_in": "r²SCAN+rVV10", "starting_structure": "a measured one from the Crystallography Open Database"}, "values": {"electron_mass_mₑ": 6.6, "electron_masses_by_direction_mₑ": {"at 16° from a": 4.3, "at 12° from b": 6.9, "at 13° from the normal to the ab plane": 12}, "electron_density_of_states_mass_mₑ": 5.4, "effective_density_of_conduction_states_at_300_K_per_cm3": 3.1e+20, "conduction_bottom_at": "zone-boundary point k = (0, 0, 0.5)", "distance_to_the_next_conduction_band_eV": 0.12, "hole_mass_mₑ": 4.4, "hole_masses_by_direction_mₑ": {"at 8° from b": 1.9, "at 16° from a": 11, "at 5° from the normal to the ab plane": 18}, "hole_density_of_states_mass_mₑ": 7.1, "effective_density_of_valence_states_at_300_K_per_cm3": 4.8e+20, "valence_top_at": "near k = (0.15, 0.46, −0.08)", "distance_to_the_next_valence_band_eV": 0.02}, "ground_state": {"method": "r²SCAN+rVV10", "program": "dft", "energy_above_hull_meV_per_atom": 515, "magnetic_order": "none"}, "notes_on_the_results": {"notes": ["The remaining notes are on the crystal's structure and ground state.", "Its volume ends 5% smaller than in the measured structure from which it began. The calculation leaves out thermal and zero-point expansion."], "on_the_method": {"known_error": "We have no test on crystals of molecules or on bands as narrow as its electrons' and holes', whose masses depend strongly on the functional, and whose real carriers often hop as small polarons."}}, "run_times": {"this_property": ["r²SCAN+rVV10 single point with band energies, 6 runs (32 atoms, 36 k-points): from 8 s (bands at 1 k-point) to 70 s (bands at 320 k-points) on 16 vCPUs (Intel Xeon), summing to 2.8 min.", "BoltzTraP2, band interpolation and Boltzmann transport (32 atoms, 6 bands, 359 irreducible k-points): 9 s on 4 vCPUs (AMD EPYC).", "Together these used 45 vCPU-minutes."]}}